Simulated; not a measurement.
{"formula": "Nb3Ir", "space_group": "Pm-3n", "property": "optical response and colour of a metal", "method": {"name": "r²SCAN", "program": "dft", "known_error": "In our tests on 21 metals, its reflectance near 633 nm missed the measured one by 4 percentage points in the median, but by 19 to 28 in copper, TiN and AuAl₂, and in an earlier test by 38 in VN."}, "notes": ["The spectrum is that of independent particles, without local fields or spin–orbit coupling. The free electrons' damping isn't calculated, but taken as 0.1 eV. The transitions between bands are smeared by 0.1 eV, and their lifetimes, which would smooth peaks and dips, are left out.", "A reflectance is a flat surface's at normal incidence, and the colour is that of its mirror reflection in daylight. They and ε are means over polarisations. The film is free-standing and has that mean ε, and the sunlight is AM1.5G. The sphere is far smaller than the wavelength, and a value for a range is a mean over photon energy.", "The lowest plasmon is taken as the first energy at which ε₁ rises through zero with an ε₂ under 2, or under 5 if that zero is sharp. The strongest peak of energy loss can lie far higher. Over 8 eV ε₁ often grazes zero, so the plasmon can be many eV wide, and another zero could have counted. Its energy hasn't been tested against measurement."], "structure": {"cell": {"a": 5.149}, "sites": [["Nb", "6c", 0.25, 0, 0.5], ["Ir", "2a", 0, 0, 0]], "relaxed_in": "r²SCAN", "starting_structure": "a measured one from the Crystallography Open Database"}, "values": {"unscreened_plasma_energy_of_free_electrons_eV": 4.14, "lowest_plasmon_eV": 13.92, "interband_onset_eV": null, "reflectance_percent": {"450 nm": 62, "550 nm": 65, "633 nm": 65, "650 nm": 66}, "permittivity_at_633_nm": {"ε1": -5.1, "ε2": 37}, "interband_ε2": {"0.5 eV": 76, "0.75 eV": 76, "1 eV": 66, "1.25 eV": 46, "1.5 eV": 43, "2 eV": 35, "3 eV": 22, "5 eV": 14}, "plasmonic_quality_−ε1/ε2_at_633_nm": 0.14, "colour_CIELAB": {"L*": 84, "a*": -2, "b*": 2, "C*": 3}, "sunlight_absorbed_by_an_opaque_piece_percent": 34, "daylight_through_a_10_nm_film_percent": 11, "absorption_of_a_small_sphere_in_water_um2_per_um3": {"400 to 700 nm": 9.2, "700 to 1350 nm": 2.9}, "mean_interband_ε2_from_800_to_2500_nm": 61}, "ground_state": {"method": "r²SCAN", "program": "dft", "energy_above_hull_meV_per_atom": 0, "magnetic_order": "none"}, "notes_on_the_results": {"notes": ["The mean ε₁ first rises through zero at 0.51 eV, but with an ε₂ of 88 that is too damped to count as a plasmon. The lowest zero that is sharp, or has little loss, is the plasmon at 13.92 eV.", "Up to 8 eV, the mean ε₂ of the transitions between bands has a local peak of 14 at 5.0 eV. It is already over 1 at 0.3 eV, the lowest energy that is looked at, so no onset is given. A clear window, in which it stays under 1 just above the plasmon, is looked for only where the plasmon lies under 5 eV.", "The absorption of a small sphere of it in water has no strong, clear peak between 0.5 and 5 eV, but rises to 37 μm² per μm³ by 5 eV. The sphere's plasmon needs ε₁ near −3.5 and a small ε₂."]}, "run_times": {"this_property": ["r²SCAN single point with independent-particle optics (8 atoms, 500 k-points, 81 empty bands): 2.1 min on 4 vCPUs (AMD EPYC)."]}}